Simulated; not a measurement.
{"formula": "CaSi(BO3)2", "space_group": "R-3", "property": "effective masses", "method": {"name": "r²SCAN without spin–orbit coupling or phonons, as the bare bands' conductivity masses, averaged over each edge's carriers at 300 K", "program": "The DFT code and BoltzTraP2 26.3.1", "known_error": "We have no test on bands as narrow as its holes', whose masses depend strongly on the functional, and whose real carriers often hop as small polarons, while in our tests the electrons' masses of 12 semiconductors were 8% off HSE06's."}, "notes": ["A carrier's mass is the harmonic mean over directions.", "The distance to the next band is the least at one k-point, among the states within 0.1 eV of the edge.", "Coordinates of k are in the reciprocal axes of the conventional cell.", "The remaining notes are on the crystal's structure and ground state.", "The gap in r²SCAN is typically 20 to 30% too narrow, by our tests."], "structure": {"cell": {"a": 4.616, "c": 15.314}, "sites": [["Ca", "3a", 0, 0, 0], ["Si", "3b", 0, 0, 0.5], ["B", "6c", 0, 0, 0.2307], ["O", "18f", 0.0102, 0.4048, 0.9016]], "relaxed_in": "r²SCAN", "starting_structure": "a calculated one from the Open Quantum Materials Database"}, "values": {"electron_mass_mₑ": 2.2, "electron_masses_by_direction_mₑ": {"in the ab plane": 2.0, "along c": 2.7}, "electron_density_of_states_mass_mₑ": 2.2, "effective_density_of_conduction_states_at_300_K_per_cm3": 8e+19, "conduction_bottom_at": "zone-boundary point k = (0, 0, 1.5)", "distance_to_the_next_conduction_band_eV": 0.79, "hole_mass_mₑ": 4.1, "hole_masses_by_direction_mₑ": {"in the ab plane": 3.2, "along c": 9.2}, "hole_density_of_states_mass_mₑ": 15, "effective_density_of_valence_states_at_300_K_per_cm3": 1.5e+21, "valence_top_at": "near k = (0.51, −0.47, 0.11)", "distance_to_the_next_valence_band_eV": 0.0}, "ground_state": {"method": "r²SCAN", "program": "dft", "energy_above_hull_meV_per_atom": 68, "magnetic_order": "none"}, "run_times": {"this_property": ["r²SCAN single point with band energies, 2 runs (10 atoms, 100 k-points): 6 s (bands at 1 k-point) and 11 s (bands at 114 k-points) on 4 vCPUs (AMD EPYC).", "r²SCAN single point with band energies, 4 runs (10 atoms, 100 k-points): from 5 s (bands at 320 k-points) to 8 s (bands at 262 k-points) on 16 vCPUs (AMD EPYC), summing to 28 s.", "BoltzTraP2, band interpolation and Boltzmann transport (10 atoms, 5 bands, 642 irreducible k-points): 9 s on 4 vCPUs (AMD EPYC).", "Together these used 9.2 vCPU-minutes."]}}